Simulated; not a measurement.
{"formula": "La6BiSe5", "space_group": "C2/m", "property": "Bader charges", "method": {"name": "r²SCAN+rVV10, with Bader's analysis of the density", "program": "our DFT code", "known_error": "In our tests on over 100 crystals, our DFT code's and VASP's mean charges of an element differed by 0.01 e in the median, and by about 0.3 e at most, in perchlorates, where our DFT code's match a calculation with all the electrons."}, "notes": ["A Bader charge is not an oxidation state: in a salt it's usually smaller, and in an alloy it also counts how the atoms share the space.", "Our own script averages the atoms' charges, and gives any maximum of the density on a bond between two like atoms of a non-metal or metalloid to those atoms.", "Electrons between the atoms, as in an electride, count as an atom's unless the density has a maximum there.", "The values leave out spin–orbit coupling."], "values": {"mean_charges_e": {"La": 1.54, "Bi": -1.63, "Se": -1.52}, "mean_basin_volumes_Å3": {"La": 23.9, "Bi": 43.0, "Se": 33.4}}, "structure": {"cell": {"a": 7.56, "b": 13.114, "c": 7.568, "beta": 109.6}, "sites": [["La", "4i", 0.2592, 0, 0.7427], ["La", "8j", 0.2409, 0.3275, 0.7396], ["Bi", "2a", 0, 0, 0], ["Se", "2d", 0, 0.5, 0.5], ["Se", "4g", 0, 0.3324, 0], ["Se", "4h", 0, 0.1612, 0.5]], "relaxed_in": "r²SCAN+rVV10", "starting_structure": "a calculated one from the Alexandria database"}, "ground_state": {"method": "r²SCAN+rVV10", "program": "our DFT code", "energy_above_hull_meV_per_atom": 19, "magnetic_order": "none"}, "run_times": {"this_property": ["Our DFT code, r²SCAN+rVV10 single point with Bader charges (12 atoms, 294 k-points): 30 s on 16 vCPUs (AMD EPYC)."]}}